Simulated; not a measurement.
{"formula": "CaMgSi2O6", "space_group": "C2/c", "property": "point defect", "of": {"defect": "N on O's site", "site": ["O", "8f", 0.1547, 0.4882, 0.4315]}, "method": {"name": "HSE06 supercell at one k-point, with the atoms held where r²SCAN left them after a search in PBEsol, and corrected for its size", "program": "VASP 6.6.1, with our DFT code for the band gap and the permittivities, and pydefect 0.10.1 for the correction"}, "notes": ["Each charge's spin was chosen at a k-point that splits degenerate levels, and in PBEsol unless another came close there, so a higher one may be the true one. Only the nearest neighbours are listed, so longer bonds may be left out.", "The remaining notes are on the crystal's structure and ground state.", "The gap in r²SCAN is typically 20 to 30% too narrow, by our tests."], "caution": "Some of these results are doubtful; see the notes after them.", "structure": {"cell": {"a": 10.012, "b": 9.699, "c": 5.505, "beta": 110.84}, "sites": [["Ca", "4e", 0, 0.107, 0.25], ["Mg", "4e", 0, 0.7601, 0.25], ["Si", "8f", 0.1996, 0.417, 0.1987], ["O", "8f", 0.1143, 0.2751, 0.1114], ["O", "8f", 0.1272, 0.096, 0.6861], ["O", "8f", 0.1547, 0.4882, 0.4315]], "relaxed_in": "r²SCAN", "starting_structure": "a calculated one from the Materials Project"}, "values": {"host_band_gap_eV": 6.5, "stable_charges": [1, 0, -1], "transition_levels": [{"charges": "+1/0", "above_valence_band_eV": 1.29, "below_conduction_band_eV": 5.21}, {"charges": "0/-1", "above_valence_band_eV": 2.83, "below_conduction_band_eV": 3.68}]}, "ground_state": {"method": "r²SCAN", "program": "our DFT code", "energy_above_hull_meV_per_atom": 80, "magnetic_order": "none"}, "notes_on_the_results": {"notes": ["Charges from +1 to −1 were calculated, in a supercell of 60 atoms whose images lie 9.6 Å apart. There, at one mean-value k-point, away from Γ, VASP relaxed 13 defect structures with PBEsol, and then, with r²SCAN, the best at each charge that the defect held. A relaxation stops, often at its first step in the second functional, once it is predicted to gain under 4 meV more in the first or 8 meV in the second, and that gain is counted. One that runs out of steps may have up to 50 meV left. The size correction (after Kumagai and Oba) uses a static permittivity of 6.0 to 7.0 by axis. Of three sites it is on the one that is lowest at a charge of −1, by 1.03 and 1.33 eV in PBEsol. Its other charges were started only there, and on another site its levels may differ.", "VASP then ran HSE06 on three of the defect's structures and on the perfect cell, with the atoms held. Those are the states that were stable in r²SCAN or might become so, and the hybrid hasn't tested any other charge. The valence-band top is the perfect cell's highest level, moved by r²SCAN's step from its k-point to the true top, and the gap of 6.5 eV is HSE06's by our DFT code.", "As the Fermi level rises through the gap, the defect's charge goes from +1 to 0, then −1. (+1/0) lies 1.29 eV above the valence-band top and 5.21 eV below the conduction-band bottom. (0/−1) lies 2.83 eV above the valence-band top and 3.68 eV below the conduction-band bottom.", "Counting from the valence-band top, the study from r²SCAN's energies, in the same gap, has (+1/0) at 1.38 eV; (0/−1) at 2.86 eV.", "At a charge of −1, it has 2 Si at 1.68 Å and 1 Mg at 2.21 Å, where O had 2 Si at 1.65 Å, and lies 0.6 Å off the site. At a charge of 0, with one unpaired electron and 81% of the atoms' spin on one N, it has 2 Si at 1.75 to 1.78 Å and 1 Mg at 2.42 Å, where O had 2 Si at 1.65 Å, and lies 0.5 Å off the site. At a charge of +1, with two unpaired electrons and 74% of the atoms' spin on one N, it has 2 Si at 1.81 Å, where O had 2 Si at 1.65 Å.", "HSE06 often makes so wide a gap too narrow, by a few tenths of an eV or, in the widest, by over 2 eV, so levels may lie further from one edge or both than is given, and one just inside the true gap may be missed.", "The remaining notes are on the crystal's structure and ground state.", "The crystal lies 80 meV per atom above another structure of this formula, a measured one (COD 1000007) in space group C2/c too but with its atoms arranged differently."], "on_the_method": {"known_error": "Only two deep acceptors' levels were checked, which were 0.06 and 0.13 eV deeper than measured."}}, "run_times": {"this_property": ["Our DFT code, r²SCAN single point (20 atoms, 36 k-points): 12 s on 4 vCPUs (AMD EPYC).", "Our DFT code, HSE06 single point with band energies (20 atoms, 24 k-points, bands at 1 k-point): 49 s on 16 vCPUs (AMD EPYC).", "Our DFT code, r²SCAN single point with band energies (20 atoms, 75 k-points, bands at 4 k-points): 17 s on 4 vCPUs (AMD EPYC).", "Our DFT code, r²SCAN DFPT Γ-point phonons, permittivity and Born charges with their ground state (20 atoms, 36 k-points, further k-points of its own for the field's response): 26 s on 16 vCPUs (AMD EPYC).", "pydefect, finite-size charge corrections, 14 runs: 2 to 3 s each on 4 vCPUs (AMD EPYC), summing to 34 s.", "Its runs, timed or not, include those on the perfect crystal, and the semilocal search for the defect's structures."]}}